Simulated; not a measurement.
{"formula": "CaWO4", "space_group": "I4_1/a", "property": "point defect", "of": {"defect": "Li on Ca's site"}, "method": {"name": "HSE06 supercell at one k-point, with the atoms held where r²SCAN left them after a search in PBEsol, and corrected for its size", "program": "VASP 6.6.1, with our DFT code for the band gap and the permittivities, and pydefect 0.10.1 for the correction", "known_error": "Only two deep acceptors' levels were checked, which were 0.06 and 0.13 eV deeper than measured; it binds localised holes less deeply than our study in r²SCAN, by up to 2 eV in the widest gaps."}, "notes": ["Charges from +1 to −1 were calculated, in a supercell of 60 atoms whose images lie 10.0 Å apart. There, at one mean-value k-point, away from Γ, VASP relaxed eight defect structures with PBEsol, and then, with r²SCAN, the best at each charge that the defect held. A relaxation stops, often at its first step in the second functional, once it is predicted to gain under 4 meV more in the first or 8 meV in the second, and that gain is counted. One that runs out of steps may have up to 50 meV left. The size correction (after Kumagai and Oba) uses a static permittivity of 9.3 to 10.9 by axis.", "This Li has no valence electron left to give once the defect's charge is −1, so at +1 the further holes are on the host's atoms, some of which may have formed a new bond. Only the nearest neighbours are listed, so longer bonds may be left out.", "In such a compound of W, HSE06's gap may be too wide as well as too narrow, and the levels' depths err with it.", "The remaining notes are on the crystal's structure and ground state.", "In a wide-gap oxide of Ti, V, Nb, Ta, Mo or W, the gap in r²SCAN is typically 0 to 15% below the measured edge of absorption, by our tests."], "caution": "Some of these results are doubtful; see the notes after them.", "structure": {"origin_choice": 2, "cell": {"a": 5.243, "c": 11.342}, "sites": [["Ca", "4a", 0, 0.25, 0.125], ["W", "4b", 0, 0.25, 0.625], ["O", "16f", 0.1533, 0.0086, 0.711]], "relaxed_in": "r²SCAN", "starting_structure": "a measured one from the Crystallography Open Database"}, "values": {"host_band_gap_eV": 5.69, "stable_charges": [1, -1], "further_charges_may_be_stable": true, "transition_levels": [{"charges": "+1/-1", "above_valence_band_eV": 0.84, "below_conduction_band_eV": 4.85}]}, "ground_state": {"method": "r²SCAN", "program": "our DFT code", "energy_above_hull_meV_per_atom": 0, "magnetic_order": "none"}, "notes_on_the_results": {"notes": ["VASP then ran HSE06 on three of the defect's structures and on the perfect cell, with the atoms held. Those are the states that were stable in r²SCAN or might become so, and the hybrid hasn't tested any other charge. The valence-band top is the perfect cell's highest level, moved by r²SCAN's step from its k-point to the true top, and the gap of 5.7 eV is HSE06's by our DFT code. These values leave out spin–orbit coupling, which narrows the ground state's gap by 0.04 eV.", "As the Fermi level rises through the gap, the defect's charge goes from +1 to −1. (+1/−1) lies 0.84 eV above the valence-band top and 4.85 eV below the conduction-band bottom. It takes more than one electron at once, but there the charge 0 lies 0.09 eV higher, so near that a negative U isn't shown.", "Counting from the valence-band top, the study from r²SCAN's energies, in the same gap, has (+1/0) unsettled at 0.45 eV; (0/−1) at 0.99 eV. That study's energy at a charge of 0 isn't plain r²SCAN's, whose self-interaction tends to spread a carrier. The trapped hole's energy is taken from its orbital, as calculated in the same structure without that carrier.", "At a charge of −1, it has 7 O at 2.23 to 2.68 Å, where Ca had 8 O at 2.44 to 2.47 Å (of which 1 O is now 2.85 Å away), and lies 0.3 Å off the site. At a charge of +1, it has 5 O at 2.10 to 2.38 Å, where Ca had 8 O at 2.44 to 2.47 Å (of which 3 O are now 2.67 to 3.09 Å away), and lies 0.6 Å off the site, and one O atom has moved 1.2 Å off its site.", "At a charge of +1, HSE06 leaves a force of 1.1 eV/Å, net of any in the perfect cell, on an atom, so that state might gain up to some tenths of an eV by relaxing. With self-interaction taken out, the study in r²SCAN traps a hole 0.99 eV from the valence-band top, at a charge of 0. Methods can differ by half an eV or more on such a carrier, even on one structure.", "The remaining notes are on the crystal's structure and ground state.", "An estimate puts this formula's other structure higher. It rests on a stored DFT result in our DFT code's r²SCAN+rVV10, shifted by a fit to the scale of our DFT code's r²SCAN. Only the shift depends on a structure that a learned potential relaxed."]}, "run_times": {"this_property": ["Our DFT code, r²SCAN single point (12 atoms, 75 k-points): 6 s on 4 vCPUs (AMD EPYC).", "Our DFT code, HSE06 single point with band energies (12 atoms, 32 k-points, bands at 1 k-point): 16 s on 16 vCPUs (AMD EPYC).", "Our DFT code, r²SCAN single point with band energies (12 atoms, 128 k-points, bands at 4 k-points): 9 s on 4 vCPUs (AMD EPYC).", "Our DFT code, r²SCAN DFPT Γ-point phonons, permittivity and Born charges with their ground state (12 atoms, 75 k-points, further k-points of its own for the field's response): 15 s on 16 vCPUs (AMD EPYC).", "pydefect, finite-size charge corrections, 18 runs: 2 to 3 s each on 4 vCPUs, summing to 37 s.", "Its runs, timed or not, include those on the perfect crystal, and the semilocal search for the defect's structures."]}}